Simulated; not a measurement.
{"material": "amorphous B₃₆H₂₉Si₂₈N₇ at 1.835 g/cm³", "family": "covalent amorphous films", "design": {"base": "B", "second": "H", "second_percent": 29, "third": "N", "third_percent": 7, "fourth": "Si", "fourth_percent": 28, "packing": 82}, "nominal_atomic_percent": {"B": 36.0, "H": 29.0, "N": 7.0, "Si": 28.0}, "method": "One cell of this glass, which learned potentials quenched from the melt and DFT then relaxed. One cell's values scatter about the glass's. Springs hindered gas molecules from forming while it was hot, and where there is Si they also hinder any O from bonding to C or H. The density is an input. So fast a quench leaves far more dangling bonds than a real film has, and the composition may really crystallise or unmix. VASP then calculated the cells in r²SCAN+rVV10 at one k-point, without spin. A cell counts as relaxed if no force is over 0.15 eV/Å. A learned potential proposes how the ions follow a strain or a field, and directions in which it slides are pinned. That can leave one cell's modulus a fifth too high. The moduli are Voigt's averages, an upper bound. Neighbours are counted within 0.4 Å of the sum of their covalent radii but not across four-membered rings, and their means are over the atoms other than hydrogen. The mean bond length averages each kind of bond's median, and leaves out bonds to hydrogen. The formation energy is from the elements' crystals and molecules, whose runs had their own cutoff and k-meshes, with no correction. The electrons' responses are plain r²SCAN's. The spectrum is of independent electrons on a finer mesh, with the empty bands raised by HSE06's shift. The index is at 633 nm, from ε∞ in a finite field, with that spectrum's dispersion. A defect's absorption can pull a cell's index below √ε∞.", "check_against_measurements": {"summary": "Against measurements on deposited films, at their measured densities, this method's mean error, and its root-mean-square error in a change, were: Young's modulus 15% high and 31% (9 cases, and 4 with no value); index 31% high and 76% (10 cases, and 7 with no value); dielectric constant κ 4% low and 23% (13 cases, and 1 with no value). Over amorphous materials of all sorts, they were 1% high and 2% for 50 bond lengths, and 1% high and 13% for 53 coordination numbers. The index did no better than predicting no change. No formation energy or thermal conductivity was compared.", "properties": {"Young's modulus": {"bar": "missed, with an error in a change of 31%, against a bar of 22% and 143% for predicting no change", "least_change_taken_as_resolved": "37%"}, "dielectric constant κ": {"bar": "missed, with an error in a change of 23%, against a bar of 15% and 40% for predicting no change", "least_change_taken_as_resolved": "27%"}, "mean bond length": {"bar": "missed, with an error in a change of 2.7% among films, against a bar of 2% and 22% for predicting no change", "least_change_taken_as_resolved": "4%"}, "mean coordination number": {"bar": "missed, with an error in a change of 13% (15% among films), against a bar of 10% and 69% for predicting no change", "least_change_taken_as_resolved": "17%"}}, "failed": {"refractive index": "an error in a change of 76%, against a bar of 3.5% and 18% for predicting no change"}}, "atoms_in_the_cell": {"B": 45, "H": 36, "N": 9, "Si": 35}, "density_g_per_cm3": 1.835, "youngs_modulus_gpa": 72.638, "mean_coordination": 4.607, "mean_bond_length_angstrom": 1.928, "formation_energy_ev_per_atom": 0.003, "pressure_gpa": 0.136, "bulk_modulus_gpa": 38.703, "shear_modulus_gpa": 30.592, "failures": [], "structure_from_the_learned_potential": {"cubic_cell_side_angstrom": 11.387, "positions_angstrom": {"B": [[8.018, 6.214, 10.939], [2.754, 0.577, 6.926], [11.158, 2.17, 2.67], [1.467, 4.397, 2.214], [5.379, 4.667, 9.047], [1.831, 0.517, 4.144], [7.715, 4.479, 10.821], [10.987, 2.594, 0.979], [0.167, 0.125, 8.38], [8.048, 5.7, 8.094], [8.182, 6.883, 9.38], [5.419, 6.417, 8.916], [8.72, 5.244, 9.633], [1.251, 11.17, 7.018], [5.16, 5.721, 10.454], [3.578, 1.599, 7.956], [5.996, 4.148, 10.584], [6.899, 6.982, 8.265], [3.217, 0.83, 5.199], [2.341, 1.761, 1.464], [11.048, 8.21, 1.929], [11.151, 3.888, 2.25], [2.478, 3.045, 2.657], [0.07, 7.007, 0.692], [0.455, 11.257, 5.167], [1.21, 2.353, 0.253], [0.657, 3.971, 0.696], [6.365, 5.392, 7.845], [7.825, 1.939, 4.755], [2.341, 3.489, 0.974], [0.929, 9.349, 2.094], [8.527, 9.329, 6.359], [1.199, 7.638, 1.873], [7.24, 11.284, 7.516], [6.792, 0.548, 2.938], [0.644, 1.224, 1.442], [0.912, 3.256, 3.425], [4.306, 8.49, 2.269], [7.248, 4.224, 9.011], [1.446, 1.616, 2.958], [6.523, 5.549, 0.108], [3.834, 9.739, 3.171], [6.509, 7.036, 10.244], [1.592, 1.046, 5.797], [3.258, 10.81, 4.159]], "H": [[5.643, 1.131, 9.195], [10.251, 1.789, 3.315], [10.475, 8.048, 0.777], [9.303, 11.017, 10.075], [9.973, 2.426, 0.383], [7.485, 3.149, 8.558], [4.108, 5.971, 10.945], [9.737, 2.601, 9.588], [6.855, 10.994, 2.201], [9.146, 0.29, 1.534], [4.427, 7.05, 8.522], [5.852, 1.29, 2.892], [2.724, 4.864, 9.14], [7.225, 1.021, 7.9], [0.422, 4.705, 11.193], [6.257, 8.121, 10.671], [8.656, 5.128, 1.59], [4.569, 2.087, 7.485], [3.235, 1.015, 1.25], [4.524, 0.478, 11.167], [4.014, 1.687, 4.985], [3.544, 3.288, 3.27], [6.315, 5.643, 1.296], [5.804, 2.64, 0.648], [8.261, 3.618, 0.038], [1.209, 2.238, 6.05], [1.604, 7.107, 2.854], [9.858, 4.896, 9.623], [1.854, 5.46, 2.509], [8.966, 7.87, 9.424], [10.722, 6.087, 0.84], [4.545, 3.958, 8.61], [5.35, 8.636, 1.693], [3.218, 3.997, 0.363], [0.994, 0.866, 9.15], [8.642, 6.806, 0.359]], "N": [[5.467, 2.894, 11.116], [10.55, 1.026, 7.718], [8.338, 10.783, 6.798], [9.693, 10.974, 2.026], [8.772, 2.054, 5.813], [10.384, 11.36, 4.992], [3.27, 1.935, 9.327], [0.736, 3.331, 8.765], [7.854, 0.791, 3.853]], "Si": [[10.91, 6.683, 5.591], [0.536, 3.551, 5.327], [1.628, 2.202, 9.748], [9.216, 10.981, 3.678], [11.233, 10.764, 1.157], [6.374, 3.516, 4.475], [5.632, 10.019, 7.506], [2.941, 8.295, 6.611], [0.916, 9.326, 6.175], [10.531, 2.681, 8.35], [3.535, 6.288, 5.519], [2.674, 8.728, 1.114], [1.33, 5.007, 8.675], [9.55, 0.587, 6.392], [2.327, 8.75, 10.239], [10.574, 8.367, 9.146], [10.062, 7.356, 3.446], [0.752, 6.987, 10.106], [4.739, 1.61, 10.251], [10.717, 10.496, 10.081], [6.876, 8.247, 6.734], [3.94, 8.743, 8.653], [5.645, 5.167, 6.004], [8.433, 8.829, 4.362], [6.483, 7.256, 4.555], [3.804, 10.417, 6.148], [9.595, 5.168, 2.709], [1.472, 9.863, 3.911], [4.993, 4.439, 2.737], [7.853, 5.33, 4.382], [1.436, 5.452, 6.308], [4.457, 6.781, 3.406], [10.289, 8.507, 6.868], [9.779, 3.411, 6.312], [9.029, 5.515, 6.35]]}}, "structure_relaxed_by_dft": {"cubic_cell_side_angstrom": 11.387, "positions_angstrom": {"B": [[7.891, 6.247, 10.883], [2.798, 0.445, 6.915], [11.169, 2.196, 2.651], [1.408, 4.522, 2.414], [5.287, 4.611, 8.989], [1.83, 0.503, 4.154], [7.62, 4.496, 10.827], [11.117, 2.687, 0.967], [0.159, 0.115, 8.353], [7.955, 5.637, 8.062], [8.085, 6.862, 9.307], [5.308, 6.374, 8.837], [8.624, 5.221, 9.618], [1.231, 11.145, 7.019], [5.04, 5.707, 10.379], [3.682, 1.379, 7.98], [5.909, 4.144, 10.554], [6.798, 6.929, 8.195], [3.244, 0.811, 5.236], [2.447, 1.931, 1.603], [11.132, 8.037, 1.924], [11.127, 3.922, 2.285], [2.418, 3.16, 2.851], [11.096, 7.108, 0.485], [0.486, 11.227, 5.2], [1.394, 2.526, 0.318], [0.752, 4.116, 0.814], [6.278, 5.322, 7.792], [7.871, 1.801, 4.771], [2.426, 3.689, 1.198], [0.986, 9.247, 1.937], [8.549, 9.254, 6.31], [1.17, 7.625, 1.135], [7.353, 11.166, 7.619], [6.825, 0.442, 2.938], [0.77, 1.307, 1.438], [0.825, 3.284, 3.529], [4.34, 8.526, 2.219], [7.151, 4.174, 9.019], [1.446, 1.677, 3.028], [6.391, 5.588, 0.059], [3.94, 9.788, 3.17], [6.394, 7.025, 10.14], [1.617, 1.003, 5.829], [3.295, 10.897, 4.026]], "H": [[5.735, 0.989, 9.423], [10.225, 1.765, 3.214], [10.274, 8.12, 0.89], [9.284, 11.132, 10.12], [10.142, 2.508, 0.308], [7.408, 3.089, 8.591], [3.975, 5.961, 10.851], [9.715, 2.567, 9.684], [6.848, 10.871, 2.223], [9.333, 0.377, 1.54], [4.305, 6.97, 8.404], [5.907, 1.215, 2.887], [2.718, 4.821, 9.278], [7.397, 0.849, 8.142], [0.556, 4.91, 11.348], [6.132, 8.121, 10.54], [8.687, 5.348, 1.493], [4.801, 1.66, 7.604], [3.403, 1.249, 1.452], [4.443, 0.487, 11.32], [4.046, 1.676, 5.016], [3.416, 3.363, 3.655], [6.184, 5.711, 1.236], [5.752, 2.708, 0.702], [8.16, 3.68, 0.119], [1.288, 2.208, 6.153], [2.06, 6.847, 1.337], [9.786, 4.926, 9.632], [1.668, 5.613, 2.824], [8.879, 7.864, 9.316], [10.434, 6.141, 0.394], [4.448, 3.91, 8.53], [5.392, 8.558, 1.634], [3.347, 4.255, 0.708], [0.987, 0.865, 9.264], [8.49, 6.876, 0.3]], "N": [[5.372, 2.922, 11.173], [10.522, 1.025, 7.759], [8.398, 10.701, 6.803], [9.821, 10.977, 1.976], [8.775, 1.974, 5.842], [10.419, 11.328, 4.983], [3.334, 1.83, 9.314], [0.72, 3.306, 8.834], [7.909, 0.694, 3.83]], "Si": [[10.872, 6.554, 5.691], [0.487, 3.477, 5.437], [1.71, 2.186, 9.788], [9.317, 10.937, 3.626], [11.37, 10.842, 1.085], [6.455, 3.385, 4.474], [5.69, 10.014, 7.452], [2.964, 8.406, 6.61], [0.915, 9.314, 6.139], [10.495, 2.65, 8.44], [3.404, 6.357, 5.559], [2.798, 8.897, 0.983], [1.338, 4.967, 8.767], [9.584, 0.524, 6.41], [2.335, 9.045, 10.131], [10.517, 8.467, 9.15], [10.197, 7.241, 3.518], [0.774, 7.136, 10.053], [4.744, 1.563, 10.351], [10.689, 10.59, 10.099], [6.881, 8.187, 6.678], [4.03, 8.754, 8.635], [5.528, 5.24, 5.891], [8.626, 8.79, 4.336], [6.508, 7.2, 4.498], [3.964, 10.381, 5.961], [9.538, 5.159, 2.67], [1.567, 9.803, 3.833], [4.756, 4.469, 3.417], [7.838, 5.255, 4.309], [1.405, 5.373, 6.403], [4.372, 6.914, 3.468], [10.311, 8.445, 6.845], [9.743, 3.342, 6.39], [8.937, 5.423, 6.331]]}}, "run_times": ["melt and quenches on learned NEPs in LAMMPS, and an anneal on PET-MAD-S 1.6, 6 runs (125 atoms): 6,058 to 9,305 s each on 4 vCPUs (AMD EPYC).", "r²SCAN+rVV10 relaxation in VASP, 6 runs (125 atoms): 591 to 1,704 s each on 16 vCPUs (AMD EPYC, Intel Xeon).", "r²SCAN response to a field in VASP, 4 runs (125 atoms): 1,453 to 2,089 s each on 16 vCPUs (AMD EPYC, Intel Xeon).", "r²SCAN response to a field in VASP (again, by damped steps, as the Born charges had missed their sum rule), 2 runs (125 atoms): 6,095 to 10,721 s each on 16 vCPUs (AMD EPYC).", "r²SCAN+rVV10 force constants in VASP, 4 runs (125 atoms): 660 to 1,302 s each on 16 vCPUs (AMD EPYC, Intel Xeon).", "r²SCAN+rVV10 elastic constants in VASP, 6 runs (125 atoms): 648 to 1,901 s each on 16 vCPUs (AMD EPYC, Intel Xeon).", "HSE06 levels in VASP, 4 runs (125 atoms): 99 to 121 s each on 16 vCPUs (AMD EPYC, Intel Xeon).", "r²SCAN optical spectrum in VASP, 4 runs (125 atoms): 362 to 688 s each on 16 vCPUs (AMD EPYC, Intel Xeon)."]}